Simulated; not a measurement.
{"formula": "OsAsS", "space_group": "P2_1/c", "property": "spin–orbit splittings at the band edges", "method": {"name": "r²SCAN with spin–orbit coupling", "program": "dft", "known_error": "In our tests on 11 semiconductors with no atom heavier than tellurium, r²SCAN's split-off energies were typically 5% under the measured ones (in Carrier and Wei, arXiv:cond-mat/0403409), while its gaps are usually too narrow, and its spin splittings have had only one test against measurement (Sakano et al., arXiv:1205.3005)."}, "notes": ["The bands, and so the gap, were made self-consistent with spin–orbit coupling, with no atom moved.", "The crystal has an inversion, which with time reversal keeps every level twofold, so no band's spins are split.", "Coordinates of k are in the reciprocal axes of the conventional cell.", "The remaining notes are on the crystal's structure and ground state.", "The gap in r²SCAN is typically 20 to 30% too narrow, by our tests.", "With spin–orbit coupling a gap in r²SCAN is usually too narrow, so it needn't be nearer the real one than the gap without."], "values": {"r²SCAN_gap_without_the_coupling_eV": 1.27, "r²SCAN_gap_with_the_coupling_eV": 1.16, "valence_top_at": "zone-boundary point k = (0, 0.5, 0.5)", "conduction_bottom_at": "Γ", "valence_spin_splitting_meV": 0, "valence_spin_splitting_coefficient_α_eV_Å": 0, "conduction_spin_splitting_meV": 0, "conduction_spin_splitting_coefficient_α_eV_Å": 0}, "measured": ["Measured: band gap 1.3 eV (powder, 300 K, optical).", "Measured: optical gap 1.3 eV (298 K, approximate, diffuse reflectance)."], "structure": {"cell": {"a": 5.95, "b": 5.917, "c": 5.996, "beta": 111.15}, "sites": [["Os", "4e", 0.2166, 0.0053, 0.204], ["As", "4e", 0.3506, 0.6268, 0.1264], ["S", "4e", 0.1562, 0.1272, 0.8147]], "relaxed_in": "r²SCAN", "starting_structure": "a calculated one from the Materials Project"}, "ground_state": {"method": "r²SCAN", "program": "dft", "energy_above_hull_meV_per_atom": 0, "magnetic_order": "none"}, "notes_on_the_results": {"notes": ["Without the coupling, neither edge is a threefold level that lies clear of the other bands, so no split-off energy is given."]}, "run_times": {"this_property": ["r²SCAN+SOC single point with band energies (12 atoms, 48 k-points, with a search for the band edges over many further k-points): 13 s on 16 vCPUs (AMD EPYC)."]}}